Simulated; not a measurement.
{"formula": "RhTeS2", "space_group": "R-3m", "property": "orbital make-up of the electronic states", "method": {"name": "r²SCAN, with Löwdin's projections of the states", "program": "our DFT code", "known_error": "In our tests on 61 crystals, our DFT code and VASP agreed within 0.05 eV on a centre and 1 point on a share nine times in ten, but another choice of orbitals often changes a share by 10 to 60% of itself, and typically moves a centre by 0.1 eV, or by 0.3 for an early metal's d and 0.7 for a metal's p."}, "notes": ["Our DFT code projects the states on free atoms' orbitals, made orthogonal by Löwdin's method, and our own script averages over energy, so counts and shares are approximate.", "A shell's centre is the mean energy of the middle 80% of its filled states, over all its element's atoms, and its marks are the means around their 10% and 90% points. Its count includes its share of the bonds, so a formally empty shell has one too.", "Energies are from the Fermi level, and states are counted down to −12 eV, or −17 for Te 5s, Te 5p and S 3p. A shell may have gaps between its marks, so its centre is a mean and needn't be a level. Weight in a distant band can pull a mark far out, and the centre too.", "Densities of states are of both spins, and are converged to about 5%, except beside narrow peaks and in dips. Those at the Fermi level are averaged over about 0.1 eV, so beside a steep edge they take in its tail.", "The rest of the states lies in shells that aren't named, such as most elements' outer s, or in no orbital, as between the atoms. Most metals' empty p shells aren't projected on, so their neighbours' counts and shares take in part of that weight.", "These states are calculated without spin–orbit coupling, which would split Te 5p."], "values": {"filled_shells": {"Rh 4d": {"electrons_per_atom": 7.8, "centre_eV": -3.24, "lower_mark_eV": -6.0, "upper_mark_eV": -1.3}, "Te 5s": {"electrons_per_atom": 2.0, "centre_eV": -11.08, "lower_mark_eV": -13.7, "upper_mark_eV": -5.8}, "Te 5p": {"electrons_per_atom": 3.8, "centre_eV": -2.97, "lower_mark_eV": -7.2, "upper_mark_eV": -0.5}, "S 3p": {"electrons_per_atom": 4.4, "centre_eV": -4.36, "lower_mark_eV": -6.8, "upper_mark_eV": -1.3}}, "states_at_the_fermi_level_per_eV_per_atom": 0.29, "mean_states_per_eV_per_atom_in_ranges_from_the_fermi_level": {"−1.5 to 0 eV": 0.57, "−0.3 to 0 eV": 0.31, "0 to 0.3 eV": 0.28, "0 to 1.5 eV": 0.46}, "shares_at_the_fermi_level_percent": {"Te 5p": 77, "S 3p": 9, "Rh 4d": 9, "Te 5s": 1, "the rest": 3}, "states_at_the_fermi_level_per_eV_per_atom_of_its_element": {"Rh 4d": 0.1, "Te 5s": 0.014, "Te 5p": 0.9, "S 3p": 0.052}}, "structure": {"cell": {"a": 3.571, "c": 23.022}, "sites": [["Rh", "3a", 0, 0, 0], ["Te", "3b", 0, 0, 0.5], ["S", "6c", 0, 0, 0.3847]], "relaxed_in": "r²SCAN", "starting_structure": "a calculated one from the Alexandria database"}, "ground_state": {"method": "r²SCAN", "program": "our DFT code", "energy_above_hull_meV_per_atom": 92, "magnetic_order": "none"}, "notes_on_the_results": {"notes": ["Within 1.5 eV of the Fermi level the density of states, per eV and atom and averaged over about 0.1 eV, is highest (1.08) at −1.40 eV. Within 1.5 eV of the Fermi level it is lowest (0.27) at +0.20 eV."]}, "run_times": {"this_property": ["Our DFT code, r²SCAN single point with density of states (4 atoms, 12×12×12 k-mesh, 21×21×21 k-mesh for the density of states): 16 s on 16 vCPUs (Intel Xeon)."]}}